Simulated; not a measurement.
{"formula": "Mg2CrBr6", "space_group": "C2/m", "property": "magnetocrystalline anisotropy and orbital moments", "method": {"name": "r²SCAN with spin–orbit coupling, in the projected form, by second variation", "program": "dft", "known_error": "Our tests hardly cover such a crystal, and so don't give its error. r²SCAN has no unique form for spins that can tilt. On 60 random magnets with small cells, in the DFT code but with older PAW data and coarser k-meshes, the spin–orbit part in its multicollinear form, which we trust less, differed from the projected form's by a median of 21%, and had the other sign for 6. In the projected form, second variation came within 10% of self-consistent runs for 56 of the 58 of those that had both."}, "notes": ["These values belong to the calculated collinear order, which may well not be the real one, and another order would have others.", "Spin–orbit coupling is added to the collinear state by second variation. In r²SCAN the spin moments within atomic spheres are Cr ±3.56 μB. This calculation leaves out the U, so its moments and gap differ from the ground state's. Without spin–orbit coupling, and on a rough k-mesh, the gap is about 0.7 eV.", "The anisotropy is for 0 K, and includes the dipolar energy. We haven't tested the orbital moments against measurements.", "An element's sites are numbered as they come in the structure.", "The remaining notes are on the crystal's structure and ground state.", "In our tests on five chlorides and bromides, the gap in r²SCAN with a U was up to 1.5 eV too narrow.", "r²SCAN+U+rVV10 can choose the wrong magnetic order, or give one to a crystal that really has none."], "caution": "Some of these results are doubtful; see the notes after them.", "structure": {"cell": {"a": 16.412, "b": 3.879, "c": 7.726, "beta": 104.05}, "sites": [["Mg", "4i", 0.3369, 0, 0.6608], ["Cr", "2a", 0, 0, 0], ["Br", "4i", 0.1606, 0, 0.0918], ["Br", "4i", 0.17, 0, 0.5808], ["Br", "4i", 0.5001, 0, 0.7532]], "relaxed_in": "r²SCAN+U+rVV10 (U = 1 eV on Cr)", "starting_structure": "a calculated one from the Alexandria database"}, "values": {"anisotropy_constant_MJ_per_m3": 0.15, "anisotropy_energy_meV_per_magnetic_atom": 0.22, "easy_axis": "[301]", "hard_axis": "[0.04 0 1]", "direction_is_clear_of_the_known_error": null, "orbital_moments_μB": {"spins along [301]": {"Cr": 0.013, "Br1": 0.0, "Br3": -0.005}, "spins along b": {"Cr": -0.005, "Br1": 0.003, "Br3": 0.0}}}, "ground_state": {"method": "r²SCAN+U+rVV10", "program": "dft", "energy_above_hull_meV_per_atom": 14, "magnetic_order": "antiferromagnetic", "kind_of_order_is_decided_in_this_method": false}, "notes_on_the_results": {"notes": ["In the calculated order, spins are parallel out to 3.88 Å, and opposed in all of the Cr–Cr pairs at 7.73 Å and in none at 7.76 Å. The real crystal's pattern can be another.", "These values may be far off, even in sign, since it is an insulator whose Cr has 4 of one spin's d orbitals, and none of the other's, over 80% full.", "The easiest direction comes out as [301]. Spins along b cost 0.220 meV per magnetic atom more, and along [0.04 0 1], the hardest, 0.276. The barrier between the first two is K = 0.147 MJ/m³. In our tests on insulators semilocal functionals have missed by as much as this K, so which direction is easiest is in some doubt.", "In meV per magnetic atom, the energy along b less that along [301] is made of +0.264 from spin–orbit coupling in second variation and −0.045 from the dipolar fields between the atoms (without a sample's shape). Half the change in each element's spin–orbit energy is Mg +0.000, Cr −0.273, Br +0.528. That splits what two elements cause together equally between them, and would add up to the first part if second order were exact.", "Orbital moments are means over a site's atoms, projected on orthogonalised (Löwdin) atomic orbitals, in second variation, and positive where parallel to the atom's spin.", "The dipolar part is summed over the spin density of the run without spin–orbit coupling. It leaves out each atom's field on itself, taking an atom to be all the points that lie nearest to it. With touching spheres as the atoms, it would be −0.046 meV per magnetic atom, in place of −0.045.", "In its projected form, r²SCAN sees the spin density only along the direction that is being tested, so a tilt of the spins away from that direction has no exchange field.", "The finest k-mesh has 320 points, with a smearing of 0.05 eV. The directions are compared by their free energies at that smearing. The PAW data and the cutoff, of 528 eV, are the defaults of the DFT code.", "The remaining notes are on the crystal's structure and ground state.", "The magnetic order is undecided, since the lowest states are too close to rank with confidence.", "The gap depends on the order: in r²SCAN+U+rVV10 and on the same k-points, another state, with a net moment of 4.0 μB per formula unit, has a gap that is 0.12 eV narrower."]}, "run_times": {"this_property": ["r²SCAN single point, 2 runs (18 atoms, spin-polarised): 17 s (40 k-points) and 18 s (24 k-points) on 4 vCPUs (Intel Xeon).", "NumPy and SciPy, dipolar sum over the spin density: 12 s on 4 vCPUs (Intel Xeon).", "r²SCAN single point with force-theorem magnetic anisotropy, continued from the converged state, 2 runs (18 atoms, 40 k-points, spin-polarised): 87 s and 4.3 min (320-point k-mesh for the non-self-consistent bands) on 4 vCPUs (Intel Xeon).", "Together these used 26 vCPU-minutes."]}}